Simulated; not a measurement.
{"formula": "V6CrRu", "space_group": "Pm-3", "property": "Mössbauer parameters", "of": {"nucleus": "99Ru"}, "method": {"name": "r²SCAN", "program": "dft", "known_error": "In our tests its isomer shifts missed 11 measured ones by 0.06 mm/s on average, of a range of 1.9."}, "notes": ["The parameters are for atoms at rest. Velocities are for the γ ray of 89.4 keV. The coupling is eQVzz, for the excited level's tabulated quadrupole moment Q of +231 mb (Stone, IAEA, INDC(NDS)-0833, 2021).", "The hyperfine field rests on the calculated magnetic order, leaves out its orbital and dipolar parts, which can be as large, and isn't given as a value. In our tests on two oxides, with parallel spins, it was 0.9 and 2.9 times the measured one.", "The isomer shift is against Ru metal, from the density at the nucleus by a straight line that is fitted to the measured shifts of 11 sites. Four of those are complex ions, which we calculated in salts of our own choice. We haven't compared this nucleus's calculated couplings with measured ones.", "The gradients are those of the magnetic state, whose order, uneven filling of the orbitals or slight distortion can give a site a gradient or an asymmetry that the structure's symmetry forbids.", "The remaining notes are on the crystal's structure and ground state.", "r²SCAN puts the magnetic metals Cr, Fe and Co too low in energy beside many of their compounds, so one that has been made can seem unstable, most of all where that element is among its competing phases.", "r²SCAN can give a metal moments that are too large, or that the real one lacks, and can choose the wrong order."], "caution": "The crystal's structure or ground state is in some doubt; see the notes after the results.", "structure": {"cell": {"a": 4.731}, "sites": [["V", "6f", 0.2487, 0, 0.5], ["Cr", "1a", 0, 0, 0], ["Ru", "1b", 0.5, 0.5, 0.5]], "relaxed_in": "r²SCAN", "starting_structure": "a calculated one from the Alexandria database"}, "values": {"sites": {"Ru": {"isomer_shift_mm_per_s": 0.36, "quadrupole_coupling_mm_per_s": 0.05, "Vzz_1e21_V_per_m2": 0.6, "asymmetry": 0.49, "Vzz_axis": "along ⟨100⟩", "contact_hyperfine_field_T": null}}}, "ground_state": {"method": "r²SCAN", "program": "dft", "energy_above_hull_meV_per_atom": 80, "magnetic_order": "antiferromagnetic"}, "notes_on_the_results": {"notes": ["At Ru the calculation gives a contact hyperfine field of zero.", "By Löwdin's projections, Ru's d orbitals hold 7.36 electrons, and dxy + dx²−y² − (dxz + dyz)/2 − dz² is +0.01, with z along the axis of Vzz. These counts move charge from anions to cations, so they compare only between sites with like neighbours, and to about 0.03 electron. A positive imbalance makes Vzz more positive, but uneven p orbitals, which aren't counted, often outweigh it.", "The structure's symmetry would allow no gradient at Ru, but the magnetic order, or a distortion too slight to be shown, breaks that symmetry.", "The remaining notes are on the crystal's structure and ground state.", "In its magnetic order, a distortion strains the crystal by up to 0.2%, which is averaged out in the structure that is given."]}, "run_times": {"this_property": ["r²SCAN single point with electric field gradients, 2 runs (16 atoms, spin-polarised): 26 s (448 k-points) and 89 s (900 k-points) on 16 vCPUs.", "r²SCAN single point (16 atoms, 432 k-points, spin-polarised): 79 s on 16 vCPUs (Intel Xeon).", "Together these used 52 vCPU-minutes."]}}